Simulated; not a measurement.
{"formula": "Ba4Se3Br", "space_group": "I4/mmm", "property": "relaxed structure and formation energy", "method": {"name": "r²SCAN+rVV10", "program": "dft", "known_error": "On compounds with a large volume per atom in our tests, it missed measured formation enthalpies by 0.06 eV per atom and volumes by 1.7% on average. Its competing phases and elements may have used any of our builds. Put on one zero, their energies agreed within 0.13 meV per atom in nine of ten, but about one magnetic run in fifty ended in another state."}, "notes": ["A learned potential took the relaxation's first steps, and DFT finished it. No distortion of lower symmetry was looked for, except any that an order of spins or orbitals brings, so the crystal may be unstable against one.", "The hull is built from a list of measured and predicted phases of these elements, in the same method. Most of those were relaxed by a learned potential and then loosely by DFT, which in a few left the potential's cell as it was.", "The states at the Fermi level are averaged over about 0.1 eV.", "A label such as Ba1 counts that element's sites, in the structure's order.", "The formation energy is relative to bcc Ba, trigonal Se and solid Br₂.", "Our list of phases has no other structure of this formula, so none was compared."], "structure": {"cell": {"a": 6.577, "c": 13.164}, "sites": [["Ba", "4c", 0, 0.5, 0], ["Ba", "4e", 0, 0, 0.2427], ["Se", "2a", 0, 0, 0], ["Se", "4d", 0, 0.5, 0.25], ["Br", "2b", 0, 0, 0.5]], "relaxed_in": "r²SCAN+rVV10", "before_relaxation": {"source": "a calculated one from the Alexandria database", "space_group": "I4/mmm", "cell": {"a": 6.66, "c": 13.333}, "sites": [["Ba", "4c", 0, 0.5, 0], ["Ba", "4e", 0, 0, 0.2414], ["Se", "2a", 0, 0, 0], ["Se", "4d", 0, 0.5, 0.25], ["Br", "2b", 0, 0, 0.5]]}}, "values": {"formation_energy_eV_per_atom": -2.287, "energy_above_hull_meV_per_atom": 6, "cohesive_energy_eV_per_atom": 4.6, "band_gap_eV": 0.0, "states_at_fermi_level_per_eV_per_atom": 0.27, "unenhanced_sommerfeld_coefficient_mJ_per_K2_per_mol_of_atoms": 0.64, "density_g_per_cm3": 5.05, "volume_Å3_per_atom": 35.59, "magnetic_order": "none", "dimensions_of_bonding": 3, "is_polar": false, "nearest_neighbours_Å": {"Ba–Se": 3.2, "Ba–Br": 3.29}, "neighbours": {"Ba1": "4 Se at 3.29 Å and 2 Br at 3.29 Å [BaSe₄Br₂ octahedron]", "Ba2": "5 Se (1 at 3.20 and 4 at 3.29 Å) and 1 Br at 3.39 Å [BaSe₅Br octahedron]", "Se1": "6 Ba (2 at 3.20 and 4 at 3.29 Å)", "Se2": "6 Ba at 3.29 Å", "Br": "6 Ba (4 at 3.29 and 2 at 3.39 Å)"}, "lowest_mixture_of_other_formulas": [{"formula": "Ba6Se5Br", "space_group": "C2/m", "share_of_atoms": 0.9, "formation_energy_eV_per_atom": -2.335, "structure_is_from": "Alexandria"}, {"formula": "BaBr2", "space_group": "Pnma", "share_of_atoms": 0.075, "formation_energy_eV_per_atom": -2.556, "structure_is_from": "the Materials Project"}, {"formula": "Ba", "share_of_atoms": 0.025}], "energy_above_that_mixture_meV_per_atom": 6}, "notes_on_the_results": {"notes": ["Through its 4 Se and 2 Br, Ba1 shares edges with 12 Ba, and corners with 6 Ba (Ba–Br/Se–Ba 180°). Through its 5 Se and 1 Br, Ba2 shares edges with 12 Ba, and corners with 6 Ba (Ba–Se/Br–Ba 177 to 180°).", "The relaxed crystal is itself among the listed phases, one from Alexandria.", "No moments survive from a start with parallel spins."]}, "run_times": {"relaxation_and_ground_state": ["The learned potential PET-MAD, first guess at the structure, which DFT may not use (8 atoms): 11 s on 4 vCPUs (Intel Xeon).", "r²SCAN+rVV10 single point, 3 runs (8 atoms): from 6 s (147 k-points, light settings) to 35 s (32 k-points, spin-polarised) on 4 vCPUs, summing to 48 s.", "r²SCAN+rVV10 relaxation, 2 runs (8 atoms): 12 s (147 k-points, 5 steps) and 22 s (392 k-points, 4 steps) on 4 vCPUs (Intel Xeon 6975P-C).", "r²SCAN+rVV10 single point with band energies (8 atoms, 147 k-points, bands at 90 k-points): 14 s on 4 vCPUs (AMD EPYC 9R45).", "Together these used 7.1 vCPU-minutes."]}}